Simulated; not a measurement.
{"formula": "Mg2ZnO3", "space_group": "P-3m1", "property": "point defect", "of": {"defect": "Li on Mg's site"}, "method": {"name": "r²SCAN supercell at one k-point, searched from several starting structures in PBEsol, corrected for its size, and set against HSE06's band edges", "program": "VASP 6.6.1, with our DFT code for the band edges and the permittivity, and pydefect 0.10.1 for the correction", "known_error": "Twenty-four acceptors' levels were 0.26 eV from measured ones on average, and mostly too deep, and localised holes were up to 0.8 eV too deep; formation energies were 0.5 eV off for Schottky and Frenkel pairs, nearly all in halides, and a like calculation of neutral oxygen vacancies was 0.8 eV off."}, "notes": ["Charges from +1 to −1 were calculated, in a supercell of 96 atoms whose images lie 10.4 Å apart. There, at one mean-value k-point, away from Γ, VASP relaxed nine defect structures with PBEsol, and then, with r²SCAN, the best at each charge that the defect held. A relaxation stops, often at its first step in the second functional, once it is predicted to gain under 4 meV more in the first or 8 meV in the second, and that gain is counted. One that runs out of steps may have up to 50 meV left. The size correction (after Kumagai and Oba) uses a static permittivity of 12.3 to 14.2 by axis.", "The remaining notes are on the crystal's structure and ground state.", "The gap in r²SCAN is typically 20 to 30% too narrow, by our tests."], "caution": "Some of these results are doubtful; see the notes after them.", "structure": {"cell": {"a": 2.991, "c": 7.307}, "sites": [["Mg", "2d", "1/3", "2/3", 0.3341], ["Zn", "1a", 0, 0, 0], ["O", "1b", 0, 0, 0.5], ["O", "2d", "1/3", "2/3", 0.8283]], "relaxed_in": "r²SCAN", "starting_structure": "a calculated one from the Materials Project"}, "values": {"host_band_gap_eV": 4.97, "stable_charges": [0, -1], "further_charges_may_be_stable": true, "transition_levels": [{"charges": "0/-1", "above_valence_band_eV": 1.0, "below_conduction_band_eV": 3.97, "kind": "hole localised at the defect"}], "formation_energy_with_fermi_level_at_valence_band_top_eV": {"+1": 2.08, "0": 1.12, "-1": 2.12}, "formation_energy_with_fermi_level_in_mid_gap_eV": -0.37, "growth_for_these_energies": {"favours_the_defect": "most", "chemical_potentials_from_elements_at_0_K_eV": {"Li": -2.47, "Mg": -4.85}, "in_equilibrium_with": ["the phases into which the crystal would decompose, in its place", "O₂ gas at 1000 K and 1 bar", "solid MgO from the Materials Project", "solid ZnO from the Materials Project", "solid Li₁₀Zn₄O₉ from the Materials Project"]}, "unpaired_electrons": {"0": 1, "-1": 0}}, "ground_state": {"method": "r²SCAN", "program": "our DFT code", "energy_above_hull_meV_per_atom": 34, "magnetic_order": "none"}, "notes_on_the_results": {"notes": ["Aligned by the mean electrostatic potential, HSE06's valence-band top lies 0.92 eV below r²SCAN's, and its conduction-band bottom 0.17 eV above r²SCAN's, whose gap is 3.88 eV with the supercell's settings. Unless it is said below, a deep level stays put while those edges move, so its depth changes by that edge's shift.", "At the level (0/−1) the hole is localised on and around one Zn (one with 6 O neighbours). Its energy is taken from the orbital that it empties, in the distorted cell with that orbital filled, since r²SCAN would spread it out, and moves with the valence-band top from r²SCAN to HSE06. In our tests holes that spread this far over their neighbours came out 0.2 to 0.3 eV too deep in a cell of the usual size. It isn't known whether the defect can turn positive, since no starting structure put a second hole into the first one's distortion.", "At a charge of −1, it has 6 O at 2.15 to 2.18 Å, where Mg had 6 O at 2.10 Å. At a charge of 0 the defect has the localised hole. 33% of its orbital is on one Zn, with 51% in all on four O nearby. The Zn's 6 bonds to O, of 2.08 to 2.15 Å, shorten by between 0.02 and 0.14 Å.", "These energies put the crystal 34 meV per atom above its competing phases of other formulas, so it is taken as level with them, which narrows the chemical potentials' range or fixes them.", "The following capture's numbers are only for information, and aren't settled, since the carrier is loosely trapped, and in GaN such a one's emission came out 0.8 eV too low. At a charge of 0 the defect can capture an electron from the conduction-band bottom, which frees 3.97 eV. The atoms then move, by 1.3 amu^½ Å in mass-weighted distance, and give 0.93 eV to phonons, so the emission peaks at 3.04 eV. Of that relaxation, 0.38 eV is the correction for the cell's size, mostly for the ions' polarisation beyond it. The motion and its forces are only those within the cell. By the forces that set off that motion, the phonons' mean energy is 67 meV, and so the Huang–Rhys factor is 14. That makes the band 0.59 eV wide at half its height in the cold, and 0.64 eV at 300 K. The two states' parabolas cross 2.5 eV up, which is the classical barrier to capture without light. Any error in HSE06's gap passes into these energies.", "By this method a hole also traps itself in the perfect crystal, by 0.51 eV, so no more than the rest of its depth binds it to the defect.", "O₂ is taken as no richer than at 1000 K and 1 bar, and all else is at 0 K. With the Fermi level less than 2.85 eV below the conduction-band bottom its energy is below zero, so it would form until it had pushed the Fermi level back.", "Only the nearest neighbours are listed, so longer bonds may be left out. HSE06 often makes so wide a gap too narrow, by a few tenths of an eV or, in the widest, by over 2 eV, so levels may lie further from one edge or both than is given, and one just inside the true gap may be missed. The edges' error also passes into the formation energies of charged states, and of those with a shallow or localised carrier.", "The remaining notes are on the crystal's structure and ground state.", "Learned potentials relaxed some other structures of this formula and put them higher, and DFT didn't calculate them, so one may still be lower."]}, "run_times": {"this_property": ["Our DFT code, r²SCAN single point (6 atoms, 243 k-points): 3 s on 4 vCPUs (AMD EPYC 9R45).", "Our DFT code, HSE06 single point with band energies (6 atoms, 147 k-points, bands at 3 k-points): 15 s on 16 vCPUs (AMD EPYC).", "Our DFT code, r²SCAN single point with band energies (6 atoms, 400 k-points, bands at 4 k-points): 3 s on 4 vCPUs (AMD EPYC 9R45).", "Our DFT code, r²SCAN DFPT Γ-point phonons, permittivity and Born charges with their ground state (6 atoms, 243 k-points, further k-points of its own for the field's response): 12 s on 4 vCPUs (AMD EPYC 9R45).", "pydefect, finite-size charge corrections, 12 runs: 2 to 3 s each on 4 vCPUs (AMD EPYC), summing to 28 s.", "Its runs, timed or not, include those on the perfect crystal, and any on an element, but not those behind its hull of competing phases."]}}